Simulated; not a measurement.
{"material": "monolayer InSe on Sn(101)", "family": "contacts to monolayer semiconductors", "design": {"channel": "InSe", "contact": "Sn", "face": "(101)"}, "system": "monolayer InSe on Sn(101)", "channel": "InSe", "contact": "Sn", "contact_structure": "white tin", "contact_face": "(101)", "method": "One unstrained sheet on a slab of the contact, relaxed in r²SCAN+rVV10 by our DFT code, with 0.1 eV of Gaussian smearing, from a structure that the learned potential PET-MAD had chosen and relaxed. The free sheet's HSE06 band edges, with spin–orbit shifts from r²SCAN in VASP, are placed by the electrostatic potential at the sheet's innermost atoms. The values are the cells' weighted mean.", "check_against_measurements": {"summary": "Against published spectra of 18 monolayers on clean conductors (such as those of Bruix et al.), hole barriers were 0.20 eV off (root mean square, and 0.64 at worst), and the change from one channel to another 0.13 eV off, while three monolayer transistors' electron barriers (Xing et al. and Liu et al.) were 0.16 to 0.63 eV under the calculated ones. The change from one contact to another is much less sure: in those spectra it was 0.23 eV off, no better than predicting no change (0.20), and in devices, mostly of thicker flakes that were calculated as one sheet, it was 0.34 eV off against 0.42, a gain that rests on one laboratory's series, with only 5 of 14 large calculated changes measured at half their size or more. One more measured contact gave no result, as its relaxation didn't settle. A later comparison, with one spectrum each of MoSSe, WSSe, PtTe₂, phosphorene, arsenene and PbI₂ (such as that of Sakano et al.), was worse: their hole barriers were 0.38 eV off (0.73 for phosphorene), and a change of channel 0.41 eV, against 0.73 for predicting none. Beyond those, only the dichalcogenides of Mo and W, PtSe₂, InSe and GaSe were compared. The other properties, the metallic compounds and most of the other contacts weren't.", "properties": {"electron barrier": {"bar": "missed, with an error of 0.23 eV in a change of contact in spectra, against 0.20 for predicting no change, though it met the bar in devices and, over all the spectra, for a change of channel", "least_change_taken_as_resolved": "0.45 eV"}, "hole barrier": {"bar": "missed, with an error of 0.23 eV in a change of contact in spectra, against 0.20 for predicting no change, though it met the bar in devices and, over all the spectra, for a change of channel", "least_change_taken_as_resolved": "0.45 eV"}}, "failed": {"a barrier's change between two contacts, against spectra": "an error in a change of 0.23 eV, against a bar of 0.40 and 0.20 for predicting no change, though it beat that against devices"}}, "limits": "This is an ideal, clean and static contact to an undoped sheet, unlike a metal that is evaporated straight onto one. The free sheet's edges are moved rigidly, which leaves out the contact's screening of the gap and the mixing of their states. Barriers read from transistors can be far lower. Only pure Fe, Co and Ni have spin, and no charge density wave is looked for. The sheet can shift one thin slab's work function by up to about 0.3 eV.", "definitions": "The electron barrier is the sheet's conduction edge less the Fermi level, and the hole barrier the Fermi level less its valence edge. The spacing is between the two facing planes of atoms. The work of separation parts the two without letting either relax.", "free_sheet": {"structure": "GaSe type", "lattice_A": [4.007, 4.007], "ionisation_energy_eV": 6.473, "electron_affinity_eV": 4.061}, "values": {"electron_barrier_eV": 0.38, "hole_barrier_eV": 2.032, "work_function_of_slab_underside_eV": 4.335, "vacuum_level_change_on_adding_sheet_eV": 0.133, "rigid_work_of_separation_J_per_m2": 0.329, "spacing_between_outer_planes_A": 2.981}, "cells": [{"contact_thickness": "8 planes", "contact_strains": [0.0429, -0.0414], "area_A2": 97.34, "weight": 0.5, "values": {"electron_barrier_eV": 0.397, "hole_barrier_eV": 2.015, "work_function_of_slab_underside_eV": 4.377, "vacuum_level_change_on_adding_sheet_eV": 0.1, "rigid_work_of_separation_J_per_m2": 0.334, "spacing_between_outer_planes_A": 2.946}, "largest_force_eV_per_A": 0.022, "structure_from_learned_potential": {"cell_A": [[0.0, 6.941, 0.0], [-14.025, -3.47, 0.0], [0.0, 0.0, 31.461]], "symbols": ["In", "In", "Se", "Se", "In", "In", "Se", "Se", "In", "In", "Se", "Se", "In", "In", "Se", "Se", "In", "In", "Se", "Se", "In", "In", "Se", "Se", "In", "In", "Se", "Se", "Sn", "Sn", "Sn", "Sn", "Sn", "Sn", "Sn", "Sn", "Sn", "Sn", "Sn", "Sn", "Sn", "Sn", "Sn", "Sn", "Sn", "Sn", "Sn", "Sn", "Sn", "Sn", "Sn", "Sn", "Sn", "Sn", "Sn", "Sn", "Sn", "Sn", "Sn", "Sn", "Sn", "Sn", "Sn", "Sn", "Sn", "Sn", "Sn", "Sn"], "positions_A": [[-21.152, 2.602, 23.115], [-21.138, 2.604, 20.308], [-21.128, 4.915, 24.397], [-21.18, 4.919, 18.998], [-17.151, 2.602, 23.062], [-17.152, 2.61, 20.246], [-17.158, 4.906, 24.361], [-17.134, 4.932, 18.932], [-19.149, 6.073, 23.068], [-19.141, 6.08, 20.253], [-19.138, 8.377, 24.364], [-19.166, 8.4, 18.937], [-13.141, 2.603, 23.162], [-13.151, 2.599, 20.359], [-13.164, 4.923, 24.432], [-13.118, 4.908, 19.047], [-15.149, 6.072, 23.103], [-15.156, 6.076, 20.295], [-15.172, 8.384, 24.388], [-15.116, 8.392, 18.984], [-9.135, 2.604, 23.173], [-9.12, 2.599, 20.371], [-9.114, 4.925, 24.441], [-9.147, 4.906, 19.056], [-11.138, 6.077, 23.19], [-11.136, 6.07, 20.389], [-11.141, 8.397, 24.461], [-11.132, 8.376, 19.072], [-2.806, 3.628, 16.138], [-0.006, 0.169, 16.096], [-8.399, 3.644, 16.087], [-5.6, 0.158, 16.133], [-11.217, 0.186, 16.045], [-8.385, -0.48, 15.315], [-5.585, 2.97, 15.303], [-0.021, 2.986, 15.314], [-11.215, 3.012, 15.323], [-2.814, -0.501, 15.303], [-2.804, 1.898, 13.438], [-14.024, 1.898, 13.438], [-8.414, 1.898, 13.438], [-5.609, 5.368, 13.438], [-11.219, -1.572, 13.438], [-8.414, -1.966, 12.575], [-5.609, 1.504, 12.575], [-14.024, -1.966, 12.575], [-11.219, 1.504, 12.575], [-2.804, 4.975, 12.575], [-2.803, 0.326, 10.519], [-14.023, 0.326, 10.519], [-8.413, 0.326, 10.519], [-5.608, 3.796, 10.519], [-11.218, 3.796, 10.519], [-8.413, 3.402, 9.658], [-5.608, -0.068, 9.658], [-14.023, 3.402, 9.658], [-11.218, -0.068, 9.658], [-2.803, 3.402, 9.658], [-2.802, 5.694, 7.748], [-14.022, -1.247, 7.748], [-8.412, -1.247, 7.748], [-5.607, 2.224, 7.748], [-11.217, 2.224, 7.748], [-8.412, 1.83, 7.0], [-5.607, 5.3, 7.0], [-14.022, 1.83, 7.0], [-11.217, -1.64, 7.0], [-2.802, 1.83, 7.0]]}, "structure_after_dft": {"cell_A": [[0.0, 6.941, 0.0], [-14.025, -3.47, 0.0], [0.0, 0.0, 31.461]], "symbols": ["In", "In", "Se", "Se", "In", "In", "Se", "Se", "In", "In", "Se", "Se", "In", "In", "Se", "Se", "In", "In", "Se", "Se", "In", "In", "Se", "Se", "In", "In", "Se", "Se", "Sn", "Sn", "Sn", "Sn", "Sn", "Sn", "Sn", "Sn", "Sn", "Sn", "Sn", "Sn", "Sn", "Sn", "Sn", "Sn", "Sn", "Sn", "Sn", "Sn", "Sn", "Sn", "Sn", "Sn", "Sn", "Sn", "Sn", "Sn", "Sn", "Sn", "Sn", "Sn", "Sn", "Sn", "Sn", "Sn", "Sn", "Sn", "Sn", "Sn"], "positions_A": [[-21.156, 2.597, 23.099], [-21.148, 2.618, 20.311], [-21.124, 4.909, 24.378], [-21.201, 4.935, 19.022], [-17.15, 2.58, 23.03], [-17.153, 2.611, 20.236], [-17.158, 4.887, 24.318], [-17.133, 4.934, 18.941], [-19.152, 6.052, 23.04], [-19.146, 6.083, 20.246], [-19.137, 8.359, 24.326], [-19.176, 8.405, 18.95], [-13.14, 2.614, 23.163], [-13.15, 2.622, 20.381], [-13.174, 4.932, 24.431], [-13.1, 4.93, 19.08], [-15.145, 6.064, 23.079], [-15.153, 6.087, 20.29], [-15.175, 8.373, 24.362], [-15.102, 8.405, 19.001], [-9.137, 2.618, 23.181], [-9.127, 2.622, 20.4], [-9.107, 4.938, 24.447], [-9.17, 4.929, 19.097], [-11.137, 6.096, 23.214], [-11.139, 6.091, 20.438], [-11.143, 8.421, 24.473], [-11.133, 8.393, 19.127], [-2.812, 3.606, 16.133], [-0.02, 0.118, 16.069], [-8.391, 3.586, 16.064], [-5.596, 0.134, 16.128], [-11.221, 0.118, 16.031], [-8.378, -0.53, 15.329], [-5.578, 2.932, 15.308], [-0.028, 2.938, 15.327], [-11.216, 2.948, 15.338], [-2.82, -0.539, 15.309], [-2.804, 1.898, 13.456], [-14.024, 1.898, 13.456], [-8.414, 1.898, 13.456], [-5.609, 5.368, 13.456], [-11.219, -1.572, 13.456], [-8.414, -1.966, 12.566], [-5.609, 1.504, 12.566], [-14.024, -1.966, 12.566], [-11.219, 1.504, 12.566], [-2.804, 4.975, 12.566], [-2.803, 0.326, 10.533], [-14.023, 0.326, 10.533], [-8.413, 0.326, 10.533], [-5.608, 3.796, 10.533], [-11.218, 3.796, 10.533], [-8.413, 3.402, 9.638], [-5.608, -0.068, 9.638], [-14.023, 3.402, 9.638], [-11.218, -0.068, 9.638], [-2.803, 3.402, 9.638], [-2.802, 5.694, 7.726], [-14.022, -1.247, 7.726], [-8.412, -1.247, 7.726], [-5.607, 2.224, 7.726], [-11.217, 2.224, 7.726], [-8.412, 1.83, 6.986], [-5.607, 5.3, 6.986], [-14.022, 1.83, 6.986], [-11.217, -1.64, 6.986], [-2.802, 1.83, 6.986]]}}, {"contact_thickness": "10 planes", "contact_strains": [0.0429, -0.0414], "area_A2": 97.34, "weight": 0.5, "values": {"electron_barrier_eV": 0.364, "hole_barrier_eV": 2.048, "work_function_of_slab_underside_eV": 4.293, "vacuum_level_change_on_adding_sheet_eV": 0.167, "rigid_work_of_separation_J_per_m2": 0.324, "spacing_between_outer_planes_A": 3.015}, "largest_force_eV_per_A": 0.02, "structure_from_learned_potential": {"cell_A": [[0.0, 6.941, 0.0], [-14.025, -3.47, 0.0], [0.0, 0.0, 34.21]], "symbols": ["In", "In", "Se", "Se", "In", "In", "Se", "Se", "In", "In", "Se", "Se", "In", "In", "Se", "Se", "In", "In", "Se", "Se", "In", "In", "Se", "Se", "In", "In", "Se", "Se", "Sn", "Sn", "Sn", "Sn", "Sn", "Sn", "Sn", "Sn", "Sn", "Sn", "Sn", "Sn", "Sn", "Sn", "Sn", "Sn", "Sn", "Sn", "Sn", "Sn", "Sn", "Sn", "Sn", "Sn", "Sn", "Sn", "Sn", "Sn", "Sn", "Sn", "Sn", "Sn", "Sn", "Sn", "Sn", "Sn", "Sn", "Sn", "Sn", "Sn", "Sn", "Sn", "Sn", "Sn", "Sn", "Sn", "Sn", "Sn", "Sn", "Sn"], "positions_A": [[-12.051, 5.897, 25.923], [-12.026, 5.899, 23.126], [-12.037, 8.217, 27.194], [-12.059, 8.212, 21.818], [-8.045, 5.899, 25.845], [-8.033, 5.914, 23.031], [-8.039, 8.203, 27.144], [-8.052, 8.229, 21.708], [-10.044, 9.369, 25.878], [-10.022, 9.379, 23.074], [-10.029, 11.68, 27.165], [-10.06, 11.691, 21.756], [-4.048, 5.898, 25.881], [-4.066, 5.906, 23.078], [-4.064, 8.21, 27.167], [-4.028, 8.22, 21.762], [-6.049, 9.369, 25.848], [-6.056, 9.384, 23.035], [-6.056, 11.675, 27.145], [-6.033, 11.697, 21.71], [-0.034, 5.898, 25.945], [-0.029, 5.899, 23.148], [-0.034, 8.22, 27.21], [-0.03, 8.212, 21.841], [-2.041, 9.368, 25.924], [-2.059, 9.369, 23.128], [-2.056, 11.687, 27.195], [-2.027, 11.683, 21.821], [-2.802, 3.608, 18.877], [0.005, 0.158, 18.843], [-8.41, 3.566, 18.916], [-5.605, 0.096, 18.919], [-11.214, 0.133, 18.877], [-8.399, -0.549, 18.042], [-5.615, 2.922, 18.044], [0.007, 2.98, 18.056], [-11.198, 2.952, 18.047], [-2.813, -0.514, 18.048], [-2.804, 1.898, 16.202], [-14.024, 1.898, 16.202], [-8.414, 1.898, 16.202], [-5.609, 5.368, 16.202], [-11.219, -1.572, 16.202], [-8.414, -1.966, 15.294], [-5.609, 1.504, 15.294], [-14.024, -1.966, 15.294], [-11.219, 1.504, 15.294], [-2.804, 4.975, 15.294], [-2.803, 0.326, 13.352], [-14.023, 0.326, 13.352], [-8.413, 0.326, 13.352], [-5.608, 3.796, 13.352], [-11.218, 3.796, 13.352], [-8.413, 3.402, 12.498], [-5.608, -0.068, 12.498], [-14.023, 3.402, 12.498], [-11.218, -0.068, 12.498], [-2.803, 3.402, 12.498], [-2.802, 5.694, 10.51], [-14.022, -1.247, 10.51], [-8.412, -1.247, 10.51], [-5.607, 2.224, 10.51], [-11.217, 2.224, 10.51], [-8.412, 1.83, 9.657], [-5.607, 5.3, 9.657], [-14.022, 1.83, 9.657], [-11.217, -1.64, 9.657], [-2.802, 1.83, 9.657], [-2.801, 4.121, 7.749], [-14.021, -2.819, 7.749], [-8.411, 4.121, 7.749], [-5.606, 0.651, 7.749], [-11.216, 0.651, 7.749], [-8.411, 0.258, 7.0], [-5.606, 3.728, 7.0], [-14.021, 0.258, 7.0], [-11.216, 3.728, 7.0], [-2.801, 0.258, 7.0]]}, "structure_after_dft": {"cell_A": [[0.0, 6.941, 0.0], [-14.025, -3.47, 0.0], [0.0, 0.0, 34.21]], "symbols": ["In", "In", "Se", "Se", "In", "In", "Se", "Se", "In", "In", "Se", "Se", "In", "In", "Se", "Se", "In", "In", "Se", "Se", "In", "In", "Se", "Se", "In", "In", "Se", "Se", "Sn", "Sn", "Sn", "Sn", "Sn", "Sn", "Sn", "Sn", "Sn", "Sn", "Sn", "Sn", "Sn", "Sn", "Sn", "Sn", "Sn", "Sn", "Sn", "Sn", "Sn", "Sn", "Sn", "Sn", "Sn", "Sn", "Sn", "Sn", "Sn", "Sn", "Sn", "Sn", "Sn", "Sn", "Sn", "Sn", "Sn", "Sn", "Sn", "Sn", "Sn", "Sn", "Sn", "Sn", "Sn", "Sn", "Sn", "Sn", "Sn", "Sn"], "positions_A": [[-12.051, 6.083, 25.944], [-12.049, 6.097, 23.158], [-12.034, 8.4, 27.211], [-12.086, 8.407, 21.861], [-8.046, 6.063, 25.856], [-8.051, 6.078, 23.06], [-8.042, 8.371, 27.147], [-8.062, 8.398, 21.767], [-10.046, 9.541, 25.89], [-10.046, 9.558, 23.098], [-10.031, 11.852, 27.171], [-10.086, 11.873, 21.804], [-4.046, 6.072, 25.901], [-4.056, 6.089, 23.11], [-4.063, 8.384, 27.18], [-4.015, 8.405, 21.818], [-6.048, 9.534, 25.865], [-6.053, 9.548, 23.07], [-6.056, 11.844, 27.15], [-6.034, 11.867, 21.773], [-0.034, 6.089, 25.979], [-0.036, 6.101, 23.196], [-0.031, 8.411, 27.234], [-0.041, 8.408, 21.892], [-2.041, 9.555, 25.955], [-2.052, 9.569, 23.17], [-2.056, 11.873, 27.219], [-2.017, 11.878, 21.871], [-2.794, 3.584, 18.805], [0.017, 0.108, 18.797], [-8.398, 3.594, 18.823], [-5.595, 0.125, 18.826], [-11.197, 0.111, 18.807], [-8.386, -0.509, 18.054], [-5.6, 2.962, 18.057], [0.021, 2.958, 18.083], [-11.189, 2.956, 18.068], [-2.796, -0.511, 18.072], [-2.804, 1.898, 16.204], [-14.024, 1.898, 16.204], [-8.414, 1.898, 16.204], [-5.609, 5.368, 16.204], [-11.219, -1.572, 16.204], [-8.414, -1.966, 15.289], [-5.609, 1.504, 15.289], [-14.024, -1.966, 15.289], [-11.219, 1.504, 15.289], [-2.804, 4.975, 15.289], [-2.803, 0.326, 13.295], [-14.023, 0.326, 13.295], [-8.413, 0.326, 13.295], [-5.608, 3.796, 13.295], [-11.218, 3.796, 13.295], [-8.413, 3.402, 12.506], [-5.608, -0.068, 12.506], [-14.023, 3.402, 12.506], [-11.218, -0.068, 12.506], [-2.803, 3.402, 12.506], [-2.802, 5.694, 10.494], [-14.022, -1.247, 10.494], [-8.412, -1.247, 10.494], [-5.607, 2.224, 10.494], [-11.217, 2.224, 10.494], [-8.412, 1.83, 9.625], [-5.607, 5.3, 9.625], [-14.022, 1.83, 9.625], [-11.217, -1.64, 9.625], [-2.802, 1.83, 9.625], [-2.801, 4.121, 7.709], [-14.021, -2.819, 7.709], [-8.411, 4.121, 7.709], [-5.606, 0.651, 7.709], [-11.216, 0.651, 7.709], [-8.411, 0.258, 7.006], [-5.606, 3.728, 7.006], [-14.021, 0.258, 7.006], [-11.216, 3.728, 7.006], [-2.801, 0.258, 7.006]]}}], "run_times": ["starting structure from the learned potential PET-MAD, 2 runs (68 to 78 atoms): 25 to 37 s each on 16 vCPUs (AMD EPYC, Intel Xeon).", "r²SCAN+rVV10 relaxation in our DFT code, 2 runs (68 to 78 atoms): 283 to 1,949 s each on 16 vCPUs (AMD EPYC, Intel Xeon).", "r²SCAN+rVV10 single point in our DFT code, 2 runs (68 to 78 atoms): 82 to 134 s each on 60 vCPUs (AMD EPYC).", "r²SCAN+rVV10 single points on the whole and its two parts in our DFT code, 2 runs (68 to 78 atoms): 205 to 207 s each on 16 vCPUs (AMD EPYC)."]}